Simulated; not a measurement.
{"formula": "LiAl3", "space_group": "Pm-3m", "property": "the elastic constants, and the bulk, shear and Young's moduli", "method": {"name": "small strains, starting from the crystal as relaxed in revPBE", "program": "our DFT code", "run_in": "revPBE", "as_run": ["Our DFT code strained the relaxed crystal, in revPBE."], "in_general": "The cell is strained slightly along each independent direction, its atoms are relaxed, and the elastic constants are read from the stresses, in the ground state's own method and magnetic order. The moduli are Hill's means for a dense polycrystal at 0 K. They say how a perfect crystal gives at first, and nothing of when it yields or breaks. Our DFT code, VASP or ABINIT gives the forces and stresses, and our own scripts fit the constants to them. Outside our DFT code they also relax the atoms, and they correct VASP's stress for its cutoff."}, "notes": ["Our DFT code strained the relaxed crystal, in revPBE."], "structure": {"cell": {"a": 4.051}, "sites": [["Li", "1a", 0, 0, 0], ["Al", "3c", 0, 0.5, 0.5]], "relaxed_in": "revPBE", "starting_structure": "a calculated one from the Materials Project"}, "values": {"bulk_modulus_in_GPa": 62, "shear_modulus_in_GPa": 42, "Young's_modulus_in_GPa": 103}, "notes_on_the_results": {"notes": ["Elastic constants in GPa (atoms relaxed under strains of about 2%): C₁₁ = 127, C₁₂ = 29.7, C₄₄ = 37.9.", "A polycrystal, by Hill's mean: bulk modulus 62.2 GPa, shear modulus 42.0 GPa, Young's modulus 103 GPa, Poisson's ratio 0.22."]}, "run_times": {"this_calculation": ["Our DFT code, revPBE relaxation in a fixed cell for the elastic constants, 2 runs (4 atoms, 18×18×18 k-mesh, 1 step): 6 to 8 s each on 16 vCPUs (Intel Xeon)."]}}